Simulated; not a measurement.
{"formula": "YCd", "space_group": "Pm-3m", "property": "surface energy and work function", "of": {"face": "(1 1 1)", "terminations": ["Y, with Cd at 1.08 Å beneath it as cut", "Cd, with Y at 1.08 Å beneath it as cut"]}, "method": {"name": "r²SCAN on a slab", "program": "dft", "known_error": "In our r²SCAN tests, work functions were 0.2 eV too low on average and up to 0.7 (37 faces of 16 crystals), and five elements' mean surface energies within 21% of measurement; compounds' are untested."}, "notes": ["The surface stress is rough: in our test on one face of a metal, it went from 0.8 to 1.9 N/m with the mesh and the thickness.", "The cut breaks 24.8 Y–Cd (3.24 Å), 12.4 Cd–Cd (3.74 Å) and 12.4 Y–Y (3.74 Å) bonds per nm², for the two new faces together.", "The slab's two sides differ, so its energy and stress are their means, and any pair of numbers is in the order of the terminations.", "The slab is bare and stoichiometric. A learned potential (PET-OMat) chose its cut and starting positions, from which r²SCAN relaxed it, with its middle held. A reconstruction may have been missed, and no other thickness was tried."], "structure": {"cell": {"a": 3.737}, "sites": [["Y", "1a", 0, 0, 0], ["Cd", "1b", 0.5, 0.5, 0.5]], "relaxed_in": "r²SCAN", "starting_structure": "a measured one from the Crystallography Open Database", "slab": {"atoms": 14, "thickness_A": 15.1, "surface_cell": {"a": 5.29, "b": 5.29, "gamma": 60.0}}}, "values": {"mean_surface_energy_J_per_m2": 1.22, "work_function_eV": [2.61, 3.69], "mean_tensile_surface_stress_averaged_over_directions_N_per_m": 0.8, "outer_atoms_move_out_from_slab_middle_A": [{"Y": -0.16}, {"Cd": -0.28}]}, "ground_state": {"method": "r²SCAN", "program": "dft", "energy_above_hull_meV_per_atom": 0, "magnetic_order": "none"}, "notes_on_the_results": {"notes": ["Another cut of this face gives 1.2 J/m²."]}, "run_times": {"this_property": ["The learned potential PET-OMat, first guess at the structure, which DFT may not use (2 atoms): 8 s on 4 vCPUs (AMD EPYC).", "The learned potential PET-OMat, screening and relaxations of candidate slabs, 3 runs (at most 112 atoms): from 17 s (1 face) to 33 s (7 faces) on 16 vCPUs, summing to 71 s.", "r²SCAN relaxation in a fixed cell, 2 runs (cell with vacuum, 4 steps): 26 s (12 atoms, 70 k-points) and 38 s (8 atoms, 100 k-points) on 4 vCPUs.", "r²SCAN relaxation in a fixed cell, 2 runs (cell with vacuum): 9 s (14 atoms, 49 k-points, 4 steps) and 36 s (28 atoms, 28 k-points, 5 steps) on 16 vCPUs (AMD EPYC).", "r²SCAN single point, 2 runs (cell with vacuum): 14 s (12 atoms, 165 k-points) and 1.9 min (28 atoms, 66 k-points) on 16 vCPUs (AMD EPYC).", "r²SCAN single point, 6 runs: from 9 s (2 atoms, 4,050 k-points) to 50 s (14 atoms, 121 k-points, cell with vacuum) on 4 vCPUs, summing to 3.3 min.", "Together these used 84 vCPU-minutes.", "These runs were for 4 cuts of its faces together."]}}